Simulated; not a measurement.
{"formula": "V2SeS3", "space_group": "C2/m", "property": "plasma frequency and Fermi velocity", "method": {"name": "r²SCAN+rVV10", "program": "The DFT code and BoltzTraP2 26.3.1", "known_error": "In our tests on 28 metals, its plasma frequencies missed the measured ones by 13% in the median and were mostly too high, most of all in the magnets Fe and FeSn, at 1.7 and 2.6 times the measured."}, "notes": ["BoltzTraP2 interpolated the bands from 2008 irreducible k-points. The sums over the Fermi surface are at 300 K, without spin–orbit coupling. The plasma frequency is Drude's, unscreened. All electrons are taken to have one mean free path λ, which isn't calculated. Correlations that make electrons heavier are left out.", "These are the figures of the magnetic order that is given, and can change much with that order.", "The remaining notes are on the crystal's structure and ground state.", "Without a U, r²SCAN+rVV10 can turn an insulating sulfide or selenide with moments into a metal, as r²SCAN did GaV₄S₈ in our tests, though most such metals had no gap in HSE06 either.", "r²SCAN+rVV10 can give a metal moments that are too large, or that the real one lacks, and can choose the wrong order."], "caution": "Some of these results are doubtful; see the notes after them.", "structure": {"cell": {"a": 15.304, "b": 3.262, "c": 11.476, "beta": 127.67}, "sites": [["V", "4i", 0.2517, 0, 0.3841], ["V", "4i", 0.2471, 0, 0.8819], ["Se", "4i", 0.377, 0, 0.8127], ["S", "4i", 0.1298, 0, 0.9435], ["S", "4i", 0.1302, 0, 0.445], ["S", "4i", 0.3621, 0, 0.3009]], "relaxed_in": "r²SCAN+rVV10", "starting_structure": "a calculated one from the Alexandria database"}, "values": {"plasma_frequency_eV": 1.04, "rms_fermi_velocity_1e5_m_per_s": 2.27, "resistivity_times_mean_free_path_1e-16_ohm_m2": 150, "lowest_plasma_frequency_eV": 0.21, "highest_plasma_frequency_eV": 1.49, "resistivity_times_mean_free_path_along_best_axis_1e-16_ohm_m2": 88.7, "resistivity_times_mean_free_path_along_worst_axis_1e-16_ohm_m2": null, "spin_polarisation_of_current_percent": -66}, "ground_state": {"method": "r²SCAN+rVV10", "program": "dft", "energy_above_hull_meV_per_atom": 61, "magnetic_order": "ferromagnetic", "kind_of_order_is_decided_in_this_method": false}, "notes_on_the_results": {"notes": ["The plasma frequency is 1.49 eV along b, 1.00 along c and 0.21 normal to the bc plane, with a root mean square of 1.04.", "The resistivity times λ is 88.7 × 10⁻¹⁶ Ω m² along b, 127 along c and 1200 normal to the bc plane, with a harmonic mean of 150. A product of over 999 isn't given as a value, since it is only rough, and the k-mesh's noise can make it far too low.", "The mean plasma frequency is 0.43 eV for the majority spin and 0.95 eV for the minority spin, which add in squares. In these sums the two spins have 0.13 and 0.03 states per eV and atom, with root-mean-square velocities of 1.03 and 4.92 × 10⁵ m/s. With one relaxation time, the current's spin polarisation is 66%, in favour of the minority spin.", "In this method it has few carriers, whose number rests on a slight overlap of the bands, so these figures are only rough.", "The remaining notes are on the crystal's structure and ground state.", "The magnetic order is undecided, since the lowest states are too close to rank with confidence."]}, "run_times": {"this_property": ["r²SCAN+rVV10 single point with band energies, 11 runs (12 atoms, 400 k-points, spin-polarised): from 22 s (bands at 95 k-points) to 43 s (bands at 502 k-points) on 16 vCPUs, summing to 6.0 min.", "BoltzTraP2, band interpolation and Boltzmann transport, 4 runs (12 atoms): from 5 s (11 bands, 95 irreducible k-points) to 17 s (12 bands, 2,008 irreducible k-points) on 4 vCPUs (Intel Xeon), summing to 32 s.", "Together these used 98 vCPU-minutes."]}}